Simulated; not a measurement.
{"step": "SiICH3* → SiCH3* + I*", "face": "Mo₅Si₃(110)", "about": "Part of a network of reactions for the thermal atomic layer deposition of Mo5Si3 on itself. The slab was cut from the crystal at rev-vdW-DF2's lattice (a = 9.661, c = 4.905 Å), and is 6.8 Å thick, with its lowest 39% of atoms held and Si outermost. In rev-vdW-DF2 it had the lowest surface energy of 18 endings of 3 low-index faces that aren't polar, each in its smallest cell, at chemical potentials midway between those of the film's equilibria with its two neighbouring solids. In rev-vdW-DF2's tests of this slab with Cl, CO and an adatom, a finer k-mesh than the energies' moved an energy of adsorption by up to 0.01 eV (0.7%), a wider cell (where the site was the same) by 0.010 eV (0.5%), and more held layers by 0.11 eV (5.8%), where the percentages are of those energies' mean size.", "method": "Plane-wave PAW DFT in our DFT code. rev-vdW-DF2 made the structures and vibrations, from starts that learned potentials proposed, and r²SCAN+rVV10, optB88-vdW and RPBE are single points on those structures. optB88-vdW is close kin to rev-vdW-DF2, so their agreement shows little, and RPBE has no dispersion, so it binds large fragments too weakly. A star marks what is adsorbed. Each fragment is alone in its cell on a clean face, where a film that grows is crowded and rough. Energies are electronic, with no zero-point energy unless they say so. The slab is Mo30Si24, with its lowest 21 atoms held, in a cell of 1.01 nm² by 25 Å, with a dipole correction. Its k-mesh is 2×2 shifted for structures and 3×3 for energies, which are extrapolated from a Gaussian smearing of 0.2 eV. Each energy had a search for lower electronic states. rev-vdW-DF2's also tested for a magnet, and the other methods have spin only where it found one. Wavenumbers are with the slab held still, so by the reduced mass the stretch of a bond to one of its atoms is too low, by up to about half where that atom is much the lighter. Reactants and products are each at their lowest found, and apart, from runs that aren't among those timed here. Atoms count as bonded within 1.22 times the sum of their covalent radii plus 0.1 Å, and hollows of different stacking aren't told apart.", "search": "The learned potential PET-MAD began 18 scans and 40 guesses with the bonds half made, and refined the lowest, which it also tried at 24 other places. Another learned potential climbed from 32 copies of the lowest tops. DFT tried 1 of the lowest paths, and a lower one may exist. Moves between sites and conformers are taken to be faster than the step. One calculator jumped between all these structures, which is the likely cause of any warning on its trajectory's energy.", "known_errors": ["Against 15 barriers of small molecules on Ru, Rh, Ir and NiAl, derived from measurements (three are those of functionals that match molecular beams, one of them RPBE), the mean absolute error was 0.41 eV (46% of the mean size) in rev-vdW-DF2, 0.50 (55%) in r²SCAN+rVV10, 0.35 (39%) in optB88-vdW and 0.16 (18%) in RPBE. On average rev-vdW-DF2 put the 7 from the gas 0.56 eV (77%) too low, the 5 splittings on the surface 0.29 eV (31%) too low and the 3 recombinations 0.28 eV (22%) too high. In rev-vdW-DF2, 29 differences between them of over 0.2 eV (0.87 on average) were 58% off, and 86% had the right sign. So rev-vdW-DF2 missed our pass mark (0.2 eV and 25%, with differences under 50% off and 85% right in sign). RPBE met it. Trends between faces are barely tested. No measured case had a halogen, a precursor or a large ligand, or was on Mo or a silicide.", "A random 162 steps were searched again on PET-MAD alone, about three times as hard and from another seed. In rev-vdW-DF2 its top was over 0.1 eV lower (about 14% of a typical barrier) in 24, and that much higher in 11. Only 10 of the lower ones were converged saddles that lead to the products, and those were at most 0.5 eV lower.", "As a test of the program alone, VASP made r²SCAN+rVV10 single points on the same structures for 1099 steps of smaller fragments without spin. Its barriers differed from our DFT code's by a mean 0.004 eV (0.6% of their mean size), and by at most 0.03."], "outcome": "The top is a saddle that was converged on DFT's forces, with a negative curvature along its mode. DFT relaxations from its two sides gave the structures before and after it. Those could stop at 0.05 eV/Å, so either may be a shelf and no true minimum.", "top_above_the_reactants_eV": {"rev-vdW-DF2": 0.24, "r²SCAN+rVV10": 0.27, "optB88-vdW": 0.27, "RPBE": 0.3, "range": "0.06 eV, 22% of their mean size (0.03 eV without RPBE)"}, "reaction_energy_eV": {"rev-vdW-DF2": -0.68, "r²SCAN+rVV10": -0.74, "optB88-vdW": -0.62, "RPBE": -0.58, "range": "0.16 eV, 24% of their mean size (0.12 eV without RPBE)", "signs": "agree"}, "rates": {"about": "By transition-state theory, at kT/h over the highest in free energy of the top and the two sides, with no tunnelling, diffusion or count of equivalent paths. Where two fragments meet, a constant is per site, and is to be multiplied by both coverages. The adsorbate's atoms vibrate harmonically on a rigid slab, with imaginary modes and those under 50 cm⁻¹ raised to that, which understates the entropy of what is loosely bound.", "°C": [200, 300, 400], "forward": {"rev-vdW-DF2_zero_point_change_to_the_top_eV": -0.01, "rev-vdW-DF2_prefactor_over_the_top_at_300_°C_per_s": "2.2e+12", "log10_rate_constant_per_s": {"rev-vdW-DF2": [9.8, 10.3, 10.6], "r²SCAN+rVV10": [9.6, 10.1, 10.4], "optB88-vdW": [9.6, 10.1, 10.4], "RPBE": [9.3, 9.8, 10.2], "range": [0.5, 0.5, 0.4], "range_without_RPBE": [0.2, 0.2, 0.2]}}, "backward": {"rev-vdW-DF2_zero_point_change_to_the_top_eV": 0.0, "rev-vdW-DF2_prefactor_over_the_top_at_300_°C_per_s": "1.5e+12", "log10_rate_constant_per_s": {"rev-vdW-DF2": [2.4, 4.1, 5.3], "r²SCAN+rVV10": [1.5, 3.3, 4.7], "optB88-vdW": [2.7, 4.4, 5.6], "RPBE": [2.8, 4.5, 5.6], "range": [1.3, 1.2, 0.9], "range_without_RPBE": [1.2, 1.1, 0.9]}}}, "in_rev-vdW-DF2": {"apart": {"SiICH3*": "Si to 2 Mo", "SiCH3*": "Si to 2 Mo and 1 Si", "I*": "I to 2 Mo"}, "along_the_path": {"before": {"eV_against_the_top_on_the_structures_mesh": -0.22, "parting_Si5–I6_Å": 2.55, "bonded": "Si to 2 Mo"}, "top": {"eV_against_the_top_on_the_structures_mesh": 0.0, "parting_Si5–I6_Å": 2.81, "bonded": "Si to 2 Mo and 1 Si; I to 1 Si"}, "after": {"eV_against_the_top_on_the_structures_mesh": -0.87, "parting_Si5–I6_Å": 4.45, "bonded": "Si to 2 Mo and 1 Si; I to 2 Mo"}}, "at_the_top": {"bonds_to_the_slab_Å": {"Si5–Mo(s)": [2.48, 2.48], "Si5–Si(s)": [2.92], "I6–Si(s)": [3.11]}, "own_bonds_Å": {"C1–H2": 1.1, "C1–H3": 1.1, "C1–H4": 1.1, "C1–Si5": 1.89, "Si5–I6": 2.81}, "bader_charge_e": -0.2, "bader_charges_e": {"C1": -0.71, "H2": 0.03, "H3": 0.03, "H4": 0.03, "Si5": 0.83, "I6": -0.41}, "work_function_eV": {"clean": 4.92, "with_it": 4.69}, "d_band_centre_of_the_bonded_atoms_when_clean_eV": -0.32, "largest_move_of_a_slab_atom_Å": 0.17, "wavenumbers_cm-1": "47i 36 72 83 134 159 165 220 272 676 736 745 1206 1384 1393 2929 3014 3032", "structure_Å": "C1 0.00 0.00 2.88; H2 -0.84 -0.45 3.43; H3 0.80 -0.75 2.77; H4 0.38 0.87 3.43; Si5 -0.52 0.49 1.13; I6 -2.49 2.31 1.96; Si(s) -1.94 1.80 -1.06; Mo(s) 0.77 1.19 -0.87; Mo(s) -1.13 -0.86 -0.87"}}, "run_times": ["a search for a fragment's poses with the learned potential PET-MAD (60 atoms): 267 s on 16 vCPUs (AMD EPYC).", "a search for a step's saddles with the learned potential PET-MAD (60 atoms): 768 s on 16 vCPUs (Intel Xeon).", "rev-vdW-DF2 search for a saddle and its ends in our DFT code, with the learned potential PET-MAD choosing the steps (60 atoms): 288 s on 16 vCPUs (AMD EPYC).", "rev-vdW-DF2 relaxation of a slab in our DFT code (54 atoms): 20 s on 16 vCPUs (AMD EPYC).", "rev-vdW-DF2 single point on a slab in our DFT code, with a search for lower electronic states, 3 runs (54 to 60 atoms): 17 to 337 s each on 16 vCPUs (AMD EPYC, Intel Xeon).", "r²SCAN+rVV10 single point on a slab in our DFT code, with a search for lower electronic states, 2 runs (54 to 60 atoms): 51 to 191 s each on 16 vCPUs (AMD EPYC, Intel Xeon).", "optB88-vdW single point on a slab in our DFT code, with a search for lower electronic states, 2 runs (54 to 60 atoms): 38 to 41 s each on 16 vCPUs (AMD EPYC, Intel Xeon).", "RPBE single point on a slab in our DFT code, with a search for lower electronic states, 2 runs (54 to 60 atoms): 19 to 41 s each on 16 vCPUs (AMD EPYC, Intel Xeon).", "searches for saddles and their ends with a learned potential, and not DFT (60 atoms): 22 s on one shared H100.", "rev-vdW-DF2 force constants of an adsorbate by finite differences in our DFT code (60 atoms): 978 s on 16 vCPUs (Intel Xeon)."]}